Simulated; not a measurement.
{"formula": "Sc5Si3", "space_group": "I4/mcm", "property": "magnetic ground state among collinear orders", "method": {"name": "r²SCAN", "program": "dft", "known_error": "On metals with no moment on V to Ni or in an f shell in our tests, it told rightly whether a magnet has a net moment or is an antiferromagnet in 4 of 7, gave moments to 7 of 18 that have no magnetic order, and made weak magnets' moments several times too large. Its competing phases and elements may have used any of our builds. Put on one zero, their energies agreed within 0.13 meV per atom in nine of ten, but about one magnetic run in fifty ended in another state."}, "notes": ["The moments are spins alone, and a site's is that within a sphere whose radius is about 0.4 of its atom's shortest bond.", "A label such as Sc1 counts that element's sites, in the structure's order.", "The polarisation is averaged over about 0.1 eV."], "caution": "Some of these results are doubtful; see the notes after them.", "values": {"magnetic_order": "ferromagnetic", "kind_of_order_is_decided_in_this_method": true, "net_moment_μB_per_formula_unit": 1.12, "magnetisation_T": 0.083, "site_moments_μB": {"Sc1": 0.13, "Sc2": 0.13, "Si1": -0.05}, "spin_polarisation_at_fermi_level_percent": 60, "list_of_orders": [{"order": "parallel spins", "energy_meV_per_magnetic_atom": 0}, {"order": "no moments", "energy_meV_per_magnetic_atom": 7.3}]}, "structure": {"cell": {"a": 7.074, "c": 12.517}, "sites": [["Sc", "4c", 0, 0, 0], ["Sc", "16l", 0.167, 0.667, 0.146], ["Si", "4a", 0, 0, 0.25], ["Si", "8h", 0.3719, 0.8719, 0]], "relaxed_in": "r²SCAN", "starting_structure": "a calculated one from the Alexandria database"}, "ground_state": {"method": "r²SCAN", "program": "dft", "energy_above_hull_meV_per_atom": 66}, "notes_on_the_results": {"notes": ["By their coarse meshes of k-points, the list's energies can be several meV off.", "The crystal lies 66 meV per atom above another structure of this formula, one from the Materials Project in space group P6_3/mcm.", "DFT often gives a metal weak moments that the real one lacks, so this one's may not be real.", "This is the lowest state found from seven collinear starts. The list's distances and energies, per Sc, are from rougher runs with fewer k-points, on the structure relaxed from parallel spins. With the two compared states relaxed and with the full k-points, the best other state lies 6.5 meV per Sc higher."]}}